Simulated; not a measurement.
{"formula": "CaPdAl3", "space_group": "I4mm", "property": "electric field gradients and quadrupole couplings", "method": {"name": "r²SCAN", "program": "our DFT code", "known_error": "In our tests on 74 crystals, 83 quadrupole couplings of various elements lay typically 10% from the measured ones, and within 25% four times in five, though small ones can be far off."}, "notes": ["The gradients are for atoms at rest. Vzz is the tensor's principal value of largest size. A coupling is the size of eQVzz/h, for the isotope's tabulated quadrupole moment Q (Stone, IAEA, INDC(NDS)-0833, 2021). A site's number counts its element's sites in the structure's order.", "The gradient at Pd is what is left of large parts that cancel. In our repeats of gradients over 0.3 × 10²¹ V/m² that passed our other checks, our DFT code's and VASP's sizes differed by over a quarter at 3 of 36 sites of Pd and 12 of 55 of Pt."], "caution": "Some of these results are doubtful; see the notes after them.", "structure": {"cell": {"a": 4.217, "c": 11.055}, "sites": [["Ca", "2a", 0, 0, 0], ["Pd", "2a", 0, 0, 0.3795], ["Al", "2a", 0, 0, 0.6035], ["Al", "4b", 0, 0.5, 0.2555]], "relaxed_in": "r²SCAN", "starting_structure": "a calculated one from the Open Quantum Materials Database"}, "values": {"sites": {"Ca": {"Vzz_1e21_V_per_m2": 1.83, "asymmetry": 0.0, "isotope": "43Ca", "quadrupole_coupling_size_MHz": 1.8, "highest_NQR_line_MHz": 0.386}, "Pd": {"Vzz_1e21_V_per_m2": -1.33, "asymmetry": 0.0, "isotope": "105Pd", "quadrupole_coupling_size_MHz": 21.2, "highest_NQR_line_MHz": 6.35}, "Al1": {"Vzz_1e21_V_per_m2": -0.87, "asymmetry": 0.0, "Vzz_axis": "along c (towards a neighbouring Pd)", "isotope": "27Al", "quadrupole_coupling_size_MHz": 3.08, "highest_NQR_line_MHz": 0.923}, "Al2": {"Vzz_1e21_V_per_m2": 0.95, "asymmetry": 0.32, "Vzz_axis": "at right angles to c", "isotope": "27Al", "quadrupole_coupling_size_MHz": 3.35, "highest_NQR_line_MHz": 0.987}}}, "ground_state": {"method": "r²SCAN", "program": "our DFT code", "energy_above_hull_meV_per_atom": 64, "magnetic_order": "none"}, "notes_on_the_results": {"notes": ["By Löwdin's projections, Al1's p orbital along the axis of Vzz holds 0.80 electrons, and the two across it 0.78 each on average; Al2's p orbital along the axis of Vzz holds 0.67 electrons, and the two across it 0.77 each on average. These counts move charge from anions to cations, so they compare only between sites with like neighbours, and to about 0.03 electron. In our tests an imbalance of under 0.2 electron followed the gradient poorly.", "At Ca and Pd, a coarser mesh of k-points may change the gradient by up to a quarter, or by 0.04 × 10²¹ V/m² where it is small."]}, "run_times": {"this_property": ["Our DFT code, r²SCAN single point with electric field gradients, 2 runs (5 atoms): 15 s (1,944 k-points) and 23 s (4,000 k-points) on 4 vCPUs (Intel Xeon).", "Our DFT code, r²SCAN single point (5 atoms, 864 k-points): 10 s on 4 vCPUs (Intel Xeon).", "Together these used 3.2 vCPU-minutes."]}}